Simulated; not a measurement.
{"material": "amorphous Si₇₇N₁₈B₅ at 2.387 g/cm³", "nominal_atomic_percent": {"B": 5.0, "N": 18.0, "Si": 77.0}, "how_its_cells_were_made": "Learned potentials (NEPs) cooled 6 melts of about 100 atoms (starting temperature 2900 to 3400 K) at 6.4 to 7.5 K/ps, at the stated density. Of several coolings of each, the amorphous one of lowest energy was annealed by the learned potential PET-MAD. The amorphous ones were 6 from NEP89. VASP, in r²SCAN+rVV10 without spin, then relaxed each glass's atoms at 0 K. Springs hindered gas molecules from forming while it was hot. The density is an input. So fast a quench leaves far more dangling bonds than a real film has, and the composition may really crystallise or unmix.", "cell": "Number 2 of 6. One cell's values scatter about the glass's.", "atoms_in_the_cell": {"B": 5, "N": 19, "Si": 79}, "structure": {"method": "A learned potential's quench, last relaxed in r²SCAN+rVV10 by our DFT code.", "cubic_cell_side_angstrom": 12.088, "positions_angstrom": {"B": [[2.4, 10.09, 3.44], [7.22, 8.62, 10.32], [1.1, 1.89, 2.63], [5.75, 8.17, 9.48], [2.89, 10.52, 5.93]], "N": [[4.12, 0.85, 0.96], [2.89, 1.34, 8.7], [9.43, 7.97, 5.68], [1.6, 1.5, 3.93], [5.12, 10.39, 0.84], [2.78, 3.69, 4.91], [1.42, 1.2, 1.37], [6.0, 11.69, 2.98], [0.3, 3.11, 2.57], [6.81, 0.88, 0.69], [2.81, 11.96, 5.9], [2.35, 10.73, 0.4], [4.46, 1.49, 4.31], [2.84, 11.41, 3.01], [1.44, 9.27, 2.7], [2.9, 9.65, 4.75], [1.24, 2.1, 6.67], [7.14, 2.08, 3.27], [8.97, 2.54, 1.62]], "Si": [[0.02, 3.65, 0.94], [7.42, 0.32, 5.91], [12.03, 1.95, 7.81], [9.68, 8.82, 0.69], [2.66, 0.01, 1.43], [8.77, 7.65, 9.43], [1.96, 9.13, 9.38], [5.63, 6.58, 8.27], [3.02, 4.95, 3.74], [10.8, 3.96, 8.29], [7.35, 2.56, 6.65], [7.19, 10.23, 6.94], [1.53, 6.43, 6.72], [6.14, 4.75, 9.69], [9.03, 4.23, 6.7], [0.99, 9.77, 1.05], [5.09, 11.32, 9.99], [7.96, 0.34, 11.59], [5.39, 9.79, 8.34], [1.36, 1.24, 9.63], [10.48, 8.74, 10.61], [0.41, 8.19, 7.83], [4.06, 8.13, 10.59], [7.36, 10.65, 10.25], [11.91, 4.09, 3.98], [0.27, 8.16, 3.51], [9.49, 10.63, 3.48], [10.16, 2.6, 0.32], [0.72, 11.12, 9.59], [7.02, 10.28, 3.23], [10.6, 11.05, 10.15], [8.31, 5.47, 10.52], [0.28, 5.93, 0.92], [1.3, 2.78, 5.1], [3.75, 7.11, 6.84], [2.59, 6.06, 1.64], [4.74, 4.31, 11.52], [1.53, 2.17, 11.94], [9.51, 0.46, 4.83], [5.89, 9.0, 1.61], [3.88, 2.1, 11.76], [10.81, 10.71, 1.5], [6.22, 2.65, 8.71], [4.1, 8.32, 4.83], [7.99, 7.29, 4.9], [11.16, 9.97, 7.0], [8.91, 11.92, 8.73], [9.63, 4.31, 4.36], [1.08, 6.14, 4.41], [5.32, 5.22, 3.36], [9.56, 3.52, 10.27], [10.8, 7.26, 2.02], [4.13, 2.77, 5.52], [6.1, 0.93, 4.07], [3.89, 10.18, 11.71], [2.79, 1.33, 6.97], [3.22, 6.07, 11.47], [7.84, 5.92, 0.79], [7.19, 5.82, 6.61], [9.14, 8.75, 7.26], [4.43, 1.36, 9.57], [8.88, 2.33, 3.42], [0.6, 8.31, 11.21], [10.54, 0.2, 7.01], [6.39, 9.04, 5.06], [4.42, 7.38, 2.71], [6.03, 4.15, 5.43], [8.11, 1.78, 9.75], [8.95, 6.14, 2.97], [6.12, 4.43, 1.27], [7.22, 2.34, 1.55], [2.99, 0.52, 4.25], [10.25, 0.27, 12.08], [7.46, 8.16, 0.18], [5.53, 11.99, 1.34], [1.0, 6.07, 10.76], [3.32, 9.34, 7.5], [0.11, 5.87, 8.57], [10.6, 9.07, 4.9]]}}, "density": {"method": "It's an input.", "g_per_cm3": 2.39}, "pressure": {"method": "The static pressure at that density, in r²SCAN+rVV10 by our DFT code.", "known_error": "It was within 1.5 GPa of VASP's in 19 films. It depends on the quench, and isn't a prediction of a deposited film's stress.", "gpa": -0.7}, "thermal_conductivity": {"method": "Calculated by the harmonic theory of Allen and Feldman, in r²SCAN+rVV10 without spin, by our plane-wave PAW DFT code. That relaxed the cell's atoms again at its volume, to 0.003 eV/Å, and found its force constants by perturbation theory, at 500 eV and the k-point (¼, ¼, ¼). They were interpolated to 4×4×4 wavevectors. The long-ranged forces of the Born charges are left out in this cell, where the filled and empty levels at that k-point, which may be a defect's, lie within 0.5 eV, and the levels there are smeared by 0.05 eV. A mode's diffusivity sums its couplings to the others by the heat flux, and we gave that sum's delta function a Gaussian's standard deviation of 1.2 meV, which is four spacings of the lower half of the modes. The modes have Bose–Einstein statistics, and the structure is frozen at every temperature. Anharmonicity, the long free paths of sound waves, any electrons' heat and a film's interfaces are left out.", "known_error": "It failed its check, and can read far too low. For 17 films of silicon nitride, silicon and carbon at room temperature, it gave a median 0.7 of the measured value, and 0.4 to 1.0 for eight in ten. It told them apart no better than one constant does. Hydrogenated silicon came out at a third of the measured value, and a bulk diamond-like carbon at under a tenth. Three carbon films read 0.8 to 1.5 at room temperature, and 0.4 to 0.9 at 100 K.", "cautions": ["Some of these results are doubtful; see the notes after them."], "at_300_k_w_per_m_k": 0.763, "along_x_y_and_z_at_300_k_w_per_m_k": [0.708, 0.755, 0.825], "by_temperature_w_per_m_k": {"100 K": 0.424, "150 K": 0.579, "200 K": 0.671, "250 K": 0.727, "300 K": 0.763, "400 K": 0.802, "500 K": 0.823, "600 K": 0.834}, "notes_on_the_results": {"cautions": ["In this cell, halving or doubling the Gaussian changes the value at 100 K by 14%."]}}, "run_times": ["r²SCAN+rVV10 relaxation, perturbation theory and Allen–Feldman sums in our DFT code (103 atoms): 705 s on 16 vCPUs (AMD EPYC)."]}